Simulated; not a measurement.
{"formula": "Ca6Co2Sn7", "space_group": "C2/m", "property": "orbital make-up of the electronic states", "method": {"name": "r²SCAN, with Löwdin's projections of the states", "program": "our DFT code", "known_error": "In our tests on 61 crystals, our DFT code and VASP agreed within 0.05 eV on a centre and 1 point on a share nine times in ten, but another choice of orbitals often changes a share by 10 to 60% of itself, and typically moves a centre by 0.1 eV, or by 0.3 for an early metal's d and 0.7 for a metal's p."}, "notes": ["Our DFT code projects the states on free atoms' orbitals, made orthogonal by Löwdin's method, and our own script averages over energy, so counts and shares are approximate.", "A shell's centre is the mean energy of the middle 80% of its filled states, over all its element's atoms, and its marks are the means around their 10% and 90% points. Its count includes its share of the bonds, so a formally empty shell has one too.", "Energies are from the Fermi level, and states are counted down to −12 eV, or −17 for Sn 5s and Sn 5p. A shell may have gaps between its marks, so its centre is a mean and needn't be a level. Weight in a distant band can pull a mark far out, and the centre too.", "Densities of states are of both spins, and are converged to about 5%, except beside narrow peaks and in dips. Those at the Fermi level are averaged over about 0.1 eV, so beside a steep edge they take in its tail.", "The rest of the states lies in shells that aren't named, such as most elements' outer s, or in no orbital, as between the atoms. Most metals' empty p shells aren't projected on, so their neighbours' counts and shares take in part of that weight.", "The empty d shell of Ca is projected on for the shares, and not for the counts.", "The d shell of Ca is wide enough to take in part of the neighbours' states, so its weight at the Fermi level can be too high.", "These states are calculated without spin–orbit coupling, which would split Sn 5p.", "The remaining notes are on the crystal's structure and ground state.", "r²SCAN puts the magnetic metals Cr, Fe and Co too low in energy beside many of their compounds, so one that has been made can seem unstable, most of all where that element is among its competing phases.", "r²SCAN can give a metal moments that are too large, or that the real one lacks, and can choose the wrong order."], "structure": {"cell": {"a": 14.271, "b": 4.554, "c": 12.321, "beta": 94.11}, "sites": [["Ca", "4i", 0.1968, 0, 0.7927], ["Ca", "4i", 0.363, 0, 0.497], ["Ca", "4i", 0.4596, 0, 0.7998], ["Co", "4i", 0.1684, 0, 0.1032], ["Sn", "2a", 0, 0, 0], ["Sn", "4i", 0.0103, 0, 0.6185], ["Sn", "4i", 0.1816, 0, 0.3206], ["Sn", "4i", 0.3381, 0, 0.0181]], "relaxed_in": "r²SCAN", "starting_structure": "a calculated one from the Open Quantum Materials Database"}, "values": {"filled_shells": {"Co 3d": {"electrons_per_atom": 7.9, "centre_eV": -2.06, "lower_mark_eV": -3.4, "upper_mark_eV": -0.7}, "Sn 5s": {"electrons_per_atom": 1.6, "centre_eV": -7.28, "lower_mark_eV": -9.2, "upper_mark_eV": -3.6}, "Sn 5p": {"electrons_per_atom": 3.5, "centre_eV": -2.15, "lower_mark_eV": -5.2, "upper_mark_eV": -0.6}}, "states_at_the_fermi_level_per_eV_per_atom": 0.26, "mean_states_per_eV_per_atom_in_ranges_from_the_fermi_level": {"−1.5 to 0 eV": 0.73, "−0.3 to 0 eV": 0.32, "0 to 0.3 eV": 0.28, "0 to 1.5 eV": 0.48}, "shares_at_the_fermi_level_percent": {"Sn 5p": 45, "Ca 3d": 27, "Co 3d": 19, "Sn 5s": 4, "the rest": 5}, "states_at_the_fermi_level_per_eV_per_atom_of_its_element": {"Ca 3d": 0.18, "Co 3d": 0.36, "Sn 5s": 0.02, "Sn 5p": 0.25}}, "ground_state": {"method": "r²SCAN", "program": "our DFT code", "energy_above_hull_meV_per_atom": 61, "magnetic_order": "antiferromagnetic"}, "notes_on_the_results": {"notes": ["Within 1.5 eV of the Fermi level the density of states, per eV and atom and averaged over about 0.1 eV, is highest (1.00) at −1.10 eV. Within 1.5 eV of the Fermi level it is lowest (0.26) at +0.35 eV."]}, "run_times": {"this_property": ["Our DFT code, r²SCAN single point with density of states, 2 runs (30 atoms, 72 k-points, 450-point k-mesh for the density of states, spin-polarised): 4.4 to 4.8 min each on 16 vCPUs (AMD EPYC).", "Of these, the runs added for the analysis of the shells (methods run: r²SCAN) used 71 vCPU-minutes.", "Of these, the runs added for the analysis of the Fermi level (methods run: r²SCAN) used 76 vCPU-minutes.", "A calculation may also rest on runs that weren't added for it."]}}